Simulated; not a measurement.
{"formula": "K2Os3NbO12", "space_group": "C2", "property": "Mössbauer parameters", "of": {"nucleus": "189Os"}, "method": {"name": "r²SCAN", "program": "dft", "known_error": "These runs use the DFT code's usual PAW data, as the ground state did."}, "notes": ["The parameters are for atoms at rest. Velocities are for the γ ray of 36.2 keV. The coupling is eQVzz, for the ground level's tabulated quadrupole moment Q of +860 mb (Stone, IAEA, INDC(NDS)-0833, 2021). A site's number counts its element's sites in the structure's order.", "The hyperfine field rests on the calculated magnetic order, leaves out its orbital and dipolar parts, which can be as large, and isn't given as a value. It has hardly been tested at this nucleus, and may be several times off.", "The isomer shift is against a source of ¹⁸⁹Ir, from the density at the nucleus by a straight line that is fitted to the measured shifts of 5 sites. So few sites, none of them in an alloy, make the known error itself unsure, and three of them are complex ions, which we calculated in salts of our own choice. We haven't compared this nucleus's calculated couplings with measured ones.", "Spin–orbit coupling is left out, which can move the gradients at and beside Os. In our tests it moved some heavy elements' by next to nothing, and Bi's in Bi₂Se₃ by over half.", "The gradients are those of the magnetic state, whose order, uneven filling of the orbitals or slight distortion can give a site a gradient or an asymmetry that the structure's symmetry forbids.", "The gradient at Os depends on how its open d shell is filled, which spin–orbit coupling, left out here, can change. In our tests on four salts of Fe with nearly degenerate d orbitals, the splittings were mostly 1.6 to 3 times too large.", "The remaining notes are on the crystal's structure and ground state.", "The magnetic orders were compared without spin–orbit coupling, which is strong on Os, and can change which is lowest.", "r²SCAN can choose the wrong magnetic order, or give one to a crystal that really has none."], "caution": "The crystal's structure or ground state is in some doubt; see the notes after the results.", "structure": {"cell": {"a": 12.341, "b": 7.194, "c": 7.26, "beta": 124.25}, "sites": [["K", "4c", 0.109, 0, 0.3547], ["Os", "2a", 0, 0.4257, 0], ["Os", "4c", 0.2424, 0.1771, 0.9812], ["Nb", "2b", 0, 0.4561, 0.5], ["O", "4c", 0.0674, 0.4193, 0.3127], ["O", "4c", 0.1163, 0.2215, 0.0466], ["O", "4c", 0.1226, 0.2214, 0.6814], ["O", "4c", 0.1241, 0.6085, 0.0543], ["O", "4c", 0.1311, 0.6229, 0.6953], ["O", "4c", 0.1905, 0.9215, 0.9527]], "relaxed_in": "r²SCAN", "starting_structure": "a calculated one from the Alexandria database"}, "values": {"sites": {"Os1": {"isomer_shift_mm_per_s": -0.31, "quadrupole_coupling_mm_per_s": -4.94, "Vzz_1e21_V_per_m2": -6.93, "asymmetry": 0.49, "Vzz_axis": "at 61° to its shortest bond (to O)", "contact_hyperfine_field_T": null}, "Os2": {"isomer_shift_mm_per_s": -0.73, "quadrupole_coupling_mm_per_s": -16.33, "Vzz_1e21_V_per_m2": -22.9, "asymmetry": 0.31, "Vzz_axis": "at 80° to its shortest bond (to O)", "contact_hyperfine_field_T": null}}, "mean_isomer_shift_mm_per_s": -0.59}, "ground_state": {"method": "r²SCAN", "program": "dft", "energy_above_hull_meV_per_atom": 39, "magnetic_order": "antiferromagnetic"}, "notes_on_the_results": {"notes": ["At Os1 the calculation gives a contact hyperfine field of size 77.0 T.", "At Os2 the calculation gives a contact hyperfine field of size 48.3 T.", "By Löwdin's projections in the DFT code, Os1's d orbitals hold 5.67 electrons, and dxy + dx²−y² − (dxz + dyz)/2 − dz² is −0.05, with z along the axis of Vzz; Os2's d orbitals hold 5.63 electrons, and dxy + dx²−y² − (dxz + dyz)/2 − dz² is −0.27, with z along the axis of Vzz. These counts move charge from anions to cations, so they compare only between sites with like neighbours, and to about 0.03 electron. A positive imbalance makes Vzz more positive, but uneven p orbitals, which aren't counted, often outweigh it.", "The remaining notes are on the crystal's structure and ground state.", "The crystal's relaxation began in space group R-3m with 18 atoms in the primitive cell, and didn't keep that symmetry.", "Against the structure on which the magnetic orders were first compared, the lowest one's relaxation shifts atoms by up to 0.52 Å.", "Without a U, the gap in r²SCAN of a compound with moments on an open d shell can be several times too narrow."]}, "run_times": {"this_property": ["r²SCAN single point with electric field gradients (36 atoms, 196 k-points, spin-polarised): 3.2 min on 16 vCPUs (Intel Xeon).", "r²SCAN single point with electric field gradients on a coarser k-mesh as a check (36 atoms, 96 k-points, spin-polarised): 1.9 min on 16 vCPUs (Intel Xeon).", "r²SCAN single point (36 atoms, 256 k-points, spin-polarised): 5.1 min on 16 vCPUs (Intel Xeon).", "Together these used 2.7 vCPU-hours."]}}